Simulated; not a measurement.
{"series": "Loss of Et from SeEtZ as a radical, in the gas", "what_changes": "the ligand Z, which stays", "about": "These values are gathered from the members' own records, and the series may have further members that aren't given here. A pair of members is compared in the methods that have both. The methods disagree on it if two put it in opposite orders, each by more than any stated margin, and it's otherwise too close to tell if one is within that margin. Signs are counted likewise. A percentage is null where the mean size is within the margin. Agreement between methods doesn't show that they're right.", "quantities": [{"quantity": "the reaction's enthalpy at 298 K, in kJ/mol", "methods_and_checks": ["Single points, in Gaussian bases, on PBE0-D3(BJ) structures, with shared vibrational and spin–orbit terms. CCSD(T) is in a triple-zeta basis, with MP2's correction to quadruple zeta. A member may never have been made. The check that follows covers only the members that are marked as within it. On 36 measured main-group bond enthalpies (nearly all to H, halogens or alkyls, and none of them to Ga or In), ωB97M-V is off by a mean of 10 kJ/mol (3.1%), and passes the marks that were set beforehand."], "members": [{"member": "SeHEt (Z = H)", "note": "It's within the check.", "ωB97M-V": 256.0, "PBE0-D3(BJ)": 256.6, "r²SCAN-D4": 241.7, "ωB97M(2)": 267.0, "CCSD(T)": 261.8}, {"member": "SeMeEt (Z = Me)", "note": "It's within the check.", "ωB97M-V": 250.8, "PBE0-D3(BJ)": 249.5, "r²SCAN-D4": 234.3, "ωB97M(2)": 262.3, "CCSD(T)": 257.8}, {"member": "SeEt2 (Z = Et)", "note": "It's within the check.", "ωB97M-V": 261.9, "PBE0-D3(BJ)": 260.1, "r²SCAN-D4": 244.8, "ωB97M(2)": 273.2, "CCSD(T)": 269.0}, {"member": "SeEtCl (Z = Cl)", "note": "It's within the check.", "ωB97M-V": 253.6, "PBE0-D3(BJ)": 251.2, "r²SCAN-D4": 235.8, "ωB97M(2)": 263.8, "CCSD(T)": 259.3}], "agreement": {"margin": 4.0, "all methods": {"on_each_member's_sign": {"agree": 4, "disagree": 0}, "on_each_pair's_order": {"agree": 2, "disagree": 0, "too_close_to_tell": 4}}, "PBE0-D3(BJ) against ωB97M-V": {"on_each_member's_sign": {"agree": 4, "disagree": 0}, "on_each_pair's_order": {"agree": 3, "disagree": 0, "too_close_to_tell": 3}, "mean_difference": -1.22, "mean_absolute_difference_as_percent_of_the_mean_size": 0.6, "mean_absolute_difference_in_changes_between_members_as_percent_of_their_mean_size": 26.6}, "r²SCAN-D4 against ωB97M-V": {"on_each_member's_sign": {"agree": 4, "disagree": 0}, "on_each_pair's_order": {"agree": 3, "disagree": 0, "too_close_to_tell": 3}, "mean_difference": -16.4, "mean_absolute_difference_as_percent_of_the_mean_size": 6.4, "mean_absolute_difference_in_changes_between_members_as_percent_of_their_mean_size": 31.1}, "ωB97M(2) against ωB97M-V": {"on_each_member's_sign": {"agree": 4, "disagree": 0}, "on_each_pair's_order": {"agree": 4, "disagree": 0, "too_close_to_tell": 2}, "mean_difference": 11.0, "mean_absolute_difference_as_percent_of_the_mean_size": 4.3, "mean_absolute_difference_in_changes_between_members_as_percent_of_their_mean_size": 11.8}, "CCSD(T) against ωB97M-V": {"on_each_member's_sign": {"agree": 4, "disagree": 0}, "on_each_pair's_order": {"agree": 3, "disagree": 0, "too_close_to_tell": 3}, "mean_difference": 6.4, "mean_absolute_difference_as_percent_of_the_mean_size": 2.5, "mean_absolute_difference_in_changes_between_members_as_percent_of_their_mean_size": 15.1}}}, {"quantity": "the length of the bond that breaks, in Å", "methods_and_checks": ["Relaxed in PBE0-D3(BJ), in the DFT code. On 33 measured gas-phase bond lengths, PBE0-D3(BJ) is off by a mean of 0.009 Å (0.5%), and passes the marks that were set beforehand."], "members": [{"member": "SeHEt (Z = H)", "PBE0-D3(BJ)": 1.957}, {"member": "SeMeEt (Z = Me)", "PBE0-D3(BJ)": 1.951}, {"member": "SeEt2 (Z = Et)", "PBE0-D3(BJ)": 1.952}, {"member": "SeEtCl (Z = Cl)", "PBE0-D3(BJ)": 1.944}]}]}